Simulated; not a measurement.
{"formula": "Ca5Ga2Sn5", "space_group": "C2/m", "property": "Mössbauer parameters", "of": {"nucleus": "119Sn"}, "method": {"name": "r²SCAN", "program": "dft", "known_error": "In our tests its isomer shifts missed 27 measured ones by 0.12 mm/s on average, and its splittings were typically a quarter off, and too large for tin(II)."}, "notes": ["The parameters are for atoms at rest. Velocities are for the γ ray of 23.87 keV. The splitting has the sign of eQVzz, for the excited level's tabulated quadrupole moment Q of −132 mb (Stone, IAEA, INDC(NDS)-0833, 2021). A site's number counts its element's sites in the structure's order.", "The isomer shift is against CaSnO₃ or SnO₂, from the density at the nucleus by a straight line that is fitted to the measured shifts of 27 sites. How well it ranks similar crystals hasn't been tested.", "Spin–orbit coupling is left out, which can move the gradients at and beside Sn. In our tests it moved some heavy elements' by next to nothing, and Bi's in Bi₂Se₃ by over half."], "caution": "The crystal's structure or ground state is in some doubt; see the notes after the results.", "structure": {"cell": {"a": 16.171, "b": 4.674, "c": 11.109, "beta": 128.85}, "sites": [["Ca", "2a", 0, 0, 0], ["Ca", "4i", 0.109, 0, 0.4187], ["Ca", "4i", 0.1848, 0, 0.8262], ["Ga", "4i", 0.3608, 0, 0.7727], ["Sn", "2d", 0, 0.5, 0.5], ["Sn", "4i", 0.2555, 0, 0.3122], ["Sn", "4i", 0.4435, 0, 0.1547]], "relaxed_in": "r²SCAN", "starting_structure": "a calculated one from the Alexandria database"}, "values": {"sites": {"Sn1": {"isomer_shift_mm_per_s": 2.38, "quadrupole_splitting_mm_per_s": 2.25, "Vzz_1e21_V_per_m2": -25.9, "asymmetry": 0.54, "Vzz_axis": "along b"}, "Sn2": {"isomer_shift_mm_per_s": 2.02, "quadrupole_splitting_mm_per_s": 1.17, "Vzz_1e21_V_per_m2": -13.8, "asymmetry": 0.32, "Vzz_axis": "along c"}, "Sn3": {"isomer_shift_mm_per_s": 2.06, "quadrupole_splitting_mm_per_s": 2.01, "Vzz_1e21_V_per_m2": -22.2, "asymmetry": 0.76, "Vzz_axis": "along b"}}, "mean_isomer_shift_mm_per_s": 2.11}, "ground_state": {"method": "r²SCAN", "program": "dft", "energy_above_hull_meV_per_atom": 90, "magnetic_order": "none"}, "notes_on_the_results": {"notes": ["By Löwdin's projections, Sn1's valence shell holds 1.54 s and 2.82 p electrons, of which the p orbital along the axis of Vzz holds 1.23 electrons, and the two across it 0.80 each on average; Sn2's valence shell holds 1.35 s and 3.04 p electrons, of which the p orbital along the axis of Vzz holds 1.19 electrons, and the two across it 0.92 each on average; Sn3's valence shell holds 1.42 s and 3.09 p electrons, of which the p orbital along the axis of Vzz holds 1.25 electrons, and the two across it 0.92 each on average. These counts move charge from anions to cations, so they compare only between sites with like neighbours, and to about 0.03 electron. In our tests such counts followed large changes of a gradient, but not always those of about 10%. In a few test crystals an s electron was worth about +3.6 mm/s of shift, and a p electron −0.4.", "The remaining notes are on the crystal's structure and ground state.", "Started from a learned potential's guess instead, DFT relaxes the crystal into another form, with space group C2/m and 28.02 Å³ per atom, which is 5 meV per atom lower."]}, "run_times": {"this_property": ["r²SCAN single point with electric field gradients, 2 runs (12 atoms): 13 s (300 k-points) and 21 s (648 k-points) on 16 vCPUs (AMD EPYC).", "r²SCAN single point (12 atoms, 300 k-points): 23 s on 16 vCPUs (AMD EPYC).", "Together these used 15 vCPU-minutes."]}}